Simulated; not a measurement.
{"what": "The passage of one Hf atom through monolayer 1H-TaS₂ with one Ta vacancy.", "series": ["Metals through monolayer 1H-TaS₂ with one Ta vacancy (the metal changes)", "Hf through openings in monolayer 1H-TaS₂ (the opening changes)", "Hf through sheets with one metal vacancy (the sheet changes)"], "method": "Plane-wave PAW DFT in our DFT code, with a smooth cutoff about 330 eV, Gaussian smearing of 0.1 eV, a dipole correction and a search for lower electronic states at each minimum and top. Structures, and every value that names no other method, are from rev-vdW-DF2 on a shifted 2×2 k-mesh, at its own lattice constant. The values of r²SCAN+rVV10, RPBE are single points at those structures, and not their own minima or saddles. RPBE has no dispersion. In our tests r²SCAN+rVV10 made cells of this sheet magnetic with no guest, which is probably false and makes that method's values noisy. Each value under energies includes the change that rev-vdW-DF2 gave on a shifted 4×4 k-mesh. The periodic cell is neutral, with one guest, and the sheet free-standing, with no substrate, metal film or field. Energies are static, with no zero-point or thermal terms, and with collinear spin and no spin–orbit coupling.", "search": "The learned potential PET-MAD-S 1.6 proposed the structures: it dropped the atom on up to ten spots of each face (or of one, where they're alike) and put it at 16 random places in the sheet, all within 2.5 Å of the defect's middle. The minima and tops given here were then relaxed in rev-vdW-DF2, with every atom free and the cell fixed, the tops by a climbing elastic band. The atom was also dropped into the widest channel, and straight over the potential's best landing, in rev-vdW-DF2 itself. The path is the lowest over all those hops, which may be joined through copies by symmetry. Hops that looked far lower than the highest weren't climbed. No path was tried on which the atom stays behind in place of one of the sheet's, so a lower route may exist.", "lab_check": "The barriers are unchecked, as we found no measured one for a metal's passage through a known opening. Against related measurements, mostly on supported sheets or bulk crystals, r²SCAN+rVV10 missed two of our marks. Taking a top under the free atom's energy plus 0.3 eV as passable, it gave 4 of 5 reported outcomes (3 of them inferred with DFT's help), but not the only one that was blocked, Au at bilayer silica. For K on graphene it gave a binding 46% (0.46 eV) stronger, and a height just over 7% lower, than those on graphite, against marks of 25% and 7%. It met our marks on 6 bond lengths in graphene's holes (1.2% off on average; 4 are EXAFS fits of N-doped carbon powders) and on adatoms' sites and magnetism (5 of 6 right, but not Co's site).", "known_errors": "The search can miss a lower path or minimum. A second one, with other random starts and twice the effort, moved 5 of 58 random cases' barriers by over 0.1 eV: one down by 0.4 eV (53%), and four up by 8 to 14%. Another learned potential led DFT to a barrier over 0.1 eV lower in 2 of 27 (by 4 to 5%), and to such a deeper minimum in 1 of 28 (by 7% of its binding). Cells about twice as large moved 10 barriers by 0.05 eV on average (1.5% of their mean, but 45% of the smallest), and their binding energies by up to 7%, though the cases that depend most on the k-mesh weren't among them. In 4 cases VASP, on the same structures, differed by up to 0.02 eV in the barrier (at most 8%) and up to 0.13 eV in the binding energy (29% of that one).", "definitions": "A minimum counts if the guest has pulled none of the sheet's atoms from its place and lies within 3.3 Å of the defect's axis, or else only where no other was found. A landing is the lowest such one that an atom dropped from that side relaxed into, which can lie within the sheet, or at which the proposed paths stopped at over 2.1 Å from the middle on that side, if the way from there has the same top. A barrier is the path's top over that landing, so it leaves out the energy to get away again afterwards. The binding energy is the free atom's and the empty sheet's, less that of the deepest minimum that counts, which needn't lie on the path. A height is over the sheet's middle plane, as that lies about the atom. The solid metal is hcp Hf.", "empty_sheet": {"cell": "S32Ta15", "unstrained_lattice_constant_A": 3.325, "faces_are_alike": true, "widest_straight_channel_radius_to_the_nuclei_A": 1.86, "cell_moment_muB": {"rev-vdW-DF2": 0.0, "r²SCAN+rVV10": 0.96, "RPBE": 0.0}, "work_function_of_the_upper_face_eV": 5.86, "about": "This is the lowest form that was found from starts near the plain cut. One whose atoms have hopped to other sites could be lower.", "largest_move_as_the_opening_relaxed_A": 0.86}, "free_atom_moment_muB": {"rev-vdW-DF2": 2.0, "r²SCAN+rVV10": 2.0, "RPBE": 2.0}, "outcome": "A trap lies on the path, out of which the atom has to climb about 3.9 eV in rev-vdW-DF2, more than the barrier from above. In rev-vdW-DF2 the opening holds the atom 5.4 eV more tightly than the perfect sheet does, so getting away costs more than passing.", "energies": {"barrier_from_above_eV": {"rev-vdW-DF2": 0.02, "r²SCAN+rVV10": 0.03, "RPBE": 0.03}, "binding_energy_eV": {"rev-vdW-DF2": 12.58, "r²SCAN+rVV10": 13.29, "RPBE": 11.8}, "top_over_the_free_atom_eV": {"rev-vdW-DF2": -8.71, "r²SCAN+rVV10": -9.16, "RPBE": -8.07}, "top_over_the_deepest_minimum_eV": {"rev-vdW-DF2": 3.87, "r²SCAN+rVV10": 4.13, "RPBE": 3.74}, "deepest_minimum_over_the_solid_metal_eV": {"rev-vdW-DF2": -6.1}, "top_over_the_solid_metal_eV": {"rev-vdW-DF2": -2.22}, "deepest_minimum_over_an_adatom_on_the_perfect_sheet_eV": {"rev-vdW-DF2": -5.42, "r²SCAN+rVV10": -6.26, "RPBE": -5.51}, "top_over_an_adatom_on_the_perfect_sheet_eV": {"rev-vdW-DF2": -1.55, "r²SCAN+rVV10": -2.14, "RPBE": -1.77}}, "agreement": {"barrier_from_above": "The 3 functionals span 0.01 eV, and agree on the sign.", "binding_energy": "The 3 functionals span 1.49 eV (12% of rev-vdW-DF2's value), and agree on the sign.", "top_over_the_free_atom": "The 3 functionals span 1.09 eV (13% of rev-vdW-DF2's value), and agree on the sign."}, "landing_from_above": {"height_A": 2.46, "nearest_neighbours_A": {"S": [2.32, 2.32, 2.33]}, "guest_hirshfeld_moment_muB": 0.0, "guest_bader_charge_e": 1.88, "sheet_bonds_opened": ["S–S from 2.12 to 3.20 Å", "S–S from 2.13 to 3.18 Å"], "largest_move_of_a_sheet_atom_A": 1.14, "cell_moment_muB": {"rev-vdW-DF2": 0.0, "r²SCAN+rVV10": 1.12, "RPBE": 1.37}, "work_function_of_the_upper_face_eV": 5.06}, "deepest_minimum": {"height_A": 0.0, "nearest_neighbours_A": {"S": [2.53, 2.53, 2.53, 2.53, 2.54, 2.54], "Ta": [3.41, 3.41, 3.42, 3.42, 3.42, 3.42]}, "guest_hirshfeld_moment_muB": 0.0, "guest_bader_charge_e": 1.96, "sheet_bonds_opened": ["S–S from 2.12 to 3.12 Å", "S–S from 2.13 to 3.12 Å"], "largest_move_of_a_sheet_atom_A": 0.88, "cell_moment_muB": {"rev-vdW-DF2": 0.0, "r²SCAN+rVV10": 0.98, "RPBE": 0.0}, "work_function_of_the_upper_face_eV": 6.11}, "top_of_the_path": {"height_A": 2.26, "nearest_neighbours_A": {"S": [2.33, 2.33, 2.33]}, "guest_hirshfeld_moment_muB": 0.0, "guest_bader_charge_e": 1.91, "sheet_bonds_opened": ["S–S from 2.12 to 3.20 Å", "S–S from 2.13 to 3.19 Å"], "largest_move_of_a_sheet_atom_A": 1.11, "cell_moment_muB": {"rev-vdW-DF2": 0.0, "r²SCAN+rVV10": 2.63, "RPBE": 0.0}, "work_function_of_the_upper_face_eV": 5.19, "energy_of_bending_the_sheet_alone_eV": 1.29}, "path": {"about": "From above to below, in rev-vdW-DF2, without the finer mesh. Energies count from the landing from above, and the images' include the smearing's entropy.", "steps": [{"minimum_eV": 0.0, "height_A": 2.46, "nearest_neighbours_A": {"S": [2.32, 2.32, 2.33]}}, {"hop": "climbed", "top_eV": 0.01, "images_height_A": [2.46, 2.26, 1.53, 0.77, 0.33, 0.0], "images_eV": [0.0, 0.02, -0.82, -2.76, -3.7, -3.85], "images_cell_moment_muB": [0, 0, 0, 0, 0, 0]}, {"minimum_eV": -3.86, "height_A": 0.0, "nearest_neighbours_A": {"S": [2.53, 2.53, 2.53, 2.53, 2.54, 2.54], "Ta": [3.41, 3.41, 3.42, 3.42, 3.42, 3.42]}}, {"hop": "a copy of another by symmetry", "top_eV": 0.01, "images_height_A": [-0.0, -0.33, -0.77, -1.53, -2.26, -2.46], "images_eV": [-3.85, -3.7, -2.76, -0.82, 0.02, 0.0], "images_cell_moment_muB": [0, 0, 0, 0, 0, 0]}, {"minimum_eV": 0.0, "height_A": -2.46, "nearest_neighbours_A": {"S": [2.32, 2.32, 2.33]}}], "crosses_this_far_from_the_axis_A": 0.0}, "structures": {"about": "Cartesian positions in Å, from rev-vdW-DF2, of the guest and of 24 of the sheet's atoms about its way.", "cell": [[13.302, 0.0, 0.0], [-6.651, 11.52, 0.0], [0.0, 0.0, 17.0]], "empty": ["S 1.64 -0.95 1.35", "S 1.39 -0.86 -0.76", "Ta -1.85 3.03 -0.14", "S -0.05 1.65 0.78", "S 0.00 1.89 -1.33", "S -1.63 4.79 1.53", "Ta 1.71 -3.12 0.14", "S 3.33 -3.81 -1.53", "Ta 3.54 0.04 0.10", "S 4.96 -0.98 -1.55", "Ta 1.81 3.04 -0.10", "S 3.31 1.97 1.58", "S 3.36 1.88 -1.58", "S 1.63 4.79 1.55", "S -4.95 -0.94 1.52", "S -3.30 -3.82 -1.52", "Ta -3.27 -0.07 -0.10", "S -1.78 -1.04 1.64", "S -1.80 -1.02 -1.65", "S -3.28 1.90 1.48", "S -3.36 1.91 -1.67", "Ta -1.69 -2.81 0.10", "S -0.03 -3.86 1.66", "S 0.01 -3.79 -1.48"], "landing_from_above": ["Hf 0.00 0.00 2.57", "S 1.90 -1.10 1.81", "S 1.62 -0.94 -1.37", "Ta -1.67 2.93 -0.03", "S 0.00 2.18 1.79", "S -0.01 1.89 -1.38", "S -1.68 4.84 1.55", "Ta 1.73 -2.90 -0.03", "S 3.34 -3.85 -1.59", "Ta 3.37 -0.05 -0.03", "S 5.00 -0.94 -1.61", "Ta 1.66 2.93 -0.04", "S 3.32 1.91 1.50", "S 3.31 1.91 -1.56", "S 1.68 4.84 1.55", "S -5.02 -0.96 1.57", "S -3.34 -3.85 -1.59", "Ta -3.38 -0.04 -0.03", "S -1.89 -1.10 1.79", "S -1.64 -0.94 -1.38", "S -3.32 1.92 1.50", "S -3.31 1.91 -1.56", "Ta -1.71 -2.89 -0.04", "S 0.00 -3.83 1.50", "S 0.00 -3.82 -1.56"], "deepest_minimum": ["Hf 0.00 0.00 0.00", "S 1.73 -1.00 1.56", "S 1.73 -1.00 -1.56", "Ta -1.69 2.97 0.00", "S 0.00 2.00 1.56", "S 0.00 2.00 -1.56", "S -1.66 4.83 1.59", "Ta 1.73 -2.95 0.00", "S 3.35 -3.85 -1.59", "Ta 3.42 -0.03 0.00", "S 5.01 -0.98 -1.59", "Ta 1.68 2.97 0.00", "S 3.31 1.91 1.54", "S 3.31 1.91 -1.54", "S 1.65 4.83 1.58", "S -5.01 -0.98 1.59", "S -3.36 -3.85 -1.58", "Ta -3.42 -0.02 0.00", "S -1.73 -1.00 1.56", "S -1.73 -1.00 -1.56", "S -3.31 1.91 1.54", "S -3.31 1.91 -1.54", "Ta -1.73 -2.94 0.00", "S 0.00 -3.82 1.54", "S 0.00 -3.82 -1.54"], "top_of_the_path": ["Hf 0.05 -0.03 2.40", "S 2.03 -1.17 1.97", "S 1.52 -0.88 -1.18", "Ta -1.66 2.94 -0.08", "S 0.01 2.21 1.74", "S -0.01 1.93 -1.44", "S -1.68 4.82 1.54", "Ta 1.75 -2.90 0.06", "S 3.31 -3.82 -1.57", "Ta 3.38 -0.06 0.06", "S 4.96 -0.95 -1.57", "Ta 1.67 2.93 -0.05", "S 3.32 1.93 1.53", "S 3.31 1.87 -1.53", "S 1.67 4.85 1.51", "S -5.01 -0.95 1.54", "S -3.34 -3.85 -1.61", "Ta -3.38 -0.03 -0.08", "S -1.91 -1.11 1.74", "S -1.67 -0.96 -1.44", "S -3.32 1.92 1.46", "S -3.33 1.92 -1.60", "Ta -1.70 -2.91 -0.05", "S -0.01 -3.84 1.53", "S 0.04 -3.80 -1.53"]}, "run_times": ["relaxation with rev-vdW-DF2 in our DFT code (3 atoms): 9 s on 8 vCPUs (AMD EPYC).", "starting structures, relaxed by the learned potential PET-MAD-S 1.6 (47 atoms): 48 s on 4 vCPUs (AMD EPYC).", "rev-vdW-DF2 relaxations in our DFT code, with searches for lower electronic states, 26 runs (47 to 48 atoms): 83 to 568 s each on 16 vCPUs (AMD EPYC, Intel Xeon).", "a search for resting places and paths, by the learned potential PET-MAD-S 1.6 (48 atoms): 102 s on 8 vCPUs (AMD EPYC).", "rev-vdW-DF2 climbing elastic band in our DFT code, with a search for lower electronic states at its top (48 atoms): 294 s on 16 vCPUs (Intel Xeon).", "single points in our DFT code, with searches for lower electronic states, by rev-vdW-DF2, r²SCAN+rVV10, RPBE, 5 runs (1 to 48 atoms): 48 to 2,856 s each on 16 vCPUs (AMD EPYC, Intel Xeon).", "single points in our DFT code, with searches for lower electronic states, by rev-vdW-DF2 (47 atoms): 284 s on 16 vCPUs (AMD EPYC 9755).", "rev-vdW-DF2 relaxation of the solid metal in our DFT code (2 atoms): 20 s on 8 vCPUs (Intel Xeon)."]}